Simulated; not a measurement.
{"formula": "Ag2GeO3", "space_group": "P2_12_12_1", "property": "phonon spectrum", "method": {"name": "harmonic phonons by finite displacements in r²SCAN", "program": "The DFT code for the forces and phonopy 4.13 for the interpolation, with our own scripts for the force constants and sums", "known_error": "In our tests of r²SCAN on insulators without moments, the highest optical frequency at Γ, without any longitudinal shift, was typically 1.3% from the measured one (91 crystals) and the entropy at 298 K 1.2% (62), with nine in ten within about 6 and 4%, but one soft polar mode was 30% too low."}, "notes": ["The force constants are from frozen waves at 8 distinct wavevectors, on a superlattice that is at least 9 Å across.", "The LO–TO splitting is from Born charges and ε∞ found by perturbation theory with r²SCAN.", "The optical frequencies at Γ are without the shift of the longitudinal modes.", "On a superlattice under 10 Å across the displacements may be off by 5% or more, since it has few of the long waves on which they rest.", "The sums over the modes are given whether or not the crystal survives to each temperature, and leave out anharmonicity and thermal expansion.", "An instability between the calculated wavevectors could be missed, as could a weak one to a uniform strain.", "The Debye temperature is that of a Debye spectrum with the same mean frequency, and can lie far from the usual one, which rests on the sound waves.", "The dispersion's lines are in the reciprocal axes of the conventional cell, and run from Γ up to the wave that doubles the primitive cell. A point with * is interpolated, which is least sure for the lowest branches, and can make a real mode imaginary. At ζ = 0 the longitudinal modes have their shift for that direction. On a superlattice under 10 Å across, a low mode with * can be off by half or more, as one was in our test of HfVGe.", "Wavevectors q are in the reciprocal axes of the conventional cell.", "The remaining notes are on the crystal's structure and ground state.", "r²SCAN puts Cu's and Ag's filled d levels too high, so such a compound's gap is typically 0.8 to 1.5 eV too narrow, and can close."], "structure": {"cell": {"a": 4.655, "b": 6.985, "c": 10.569}, "sites": [["Ag", "4a", 0.0174, 0.1039, 0.2729], ["Ag", "4a", 0.0905, 0.1292, 0.6245], ["Ge", "4a", 0.019, 0.6319, 0.5646], ["O", "4a", 0.1516, 0.9154, 0.959], ["O", "4a", 0.1945, 0.6436, 0.7107], ["O", "4a", 0.2279, 0.3282, 0.9404]], "relaxed_in": "r²SCAN", "starting_structure": "a calculated one from the Materials Project"}, "values": {"has_imaginary_modes": false, "highest_frequency_cm-1": 815, "optical_frequencies_at_gamma_cm-1": [37, 53, 55, 58, 58, 65, 65, 70, 73, 74, 82, 84, 87, 88, 89, 92, 101, 103, 106, 106, 112, 112, 125, 128, 137, 140, 144, 166, 173, 209, 216, 221, 224, 229, 236, 250, 253, 256, 261, 279, 299, 310, 316, 328, 328, 334, 373, 378, 381, 408, 409, 417, 418, 489, 494, 536, 551, 716, 723, 726, 742, 745, 751, 752, 755, 776, 778, 805, 810], "highest_longitudinal_frequency_at_gamma_cm-1": 815, "frequencies_at_zone_boundary_cm-1": {"q = (0, 0, 1/2)": [26, 26, 27, 27, 54, 54, 60, 60, 68, 68, 73, 73, 75, 75, 80, 80, 88, 88, 96, 96, 100, 100, 106, 106, 118, 118, 136, 136, 156, 156, 170, 170, 214, 214, 226, 226, 229, 229, 251, 251, 257, 257, 282, 282, 323, 323, 329, 329, 350, 350, 381, 381, 415, 415, 424, 424, 492, 492, 553, 553, 725, 725, 737, 737, 745, 745, 764, 764, 777, 777, 812, 812], "q = (0, 1/2, 0)": [36, 36, 48, 48, 54, 54, 57, 57, 61, 61, 74, 74, 77, 77, 84, 84, 89, 89, 96, 96, 103, 103, 110, 110, 119, 119, 131, 131, 141, 141, 169, 169, 214, 214, 225, 225, 226, 226, 253, 253, 256, 256, 290, 290, 314, 314, 336, 336, 339, 339, 383, 383, 409, 409, 430, 430, 494, 494, 547, 547, 720, 720, 730, 730, 745, 745, 773, 773, 777, 777, 810, 810], "q = (0, 1/2, 1/2)": [37, 37, 38, 38, 51, 51, 55, 55, 68, 68, 68, 68, 82, 82, 85, 85, 95, 95, 99, 99, 101, 101, 109, 109, 122, 122, 126, 126, 151, 151, 156, 156, 218, 218, 218, 218, 235, 235, 255, 255, 257, 257, 294, 294, 298, 298, 335, 335, 362, 362, 363, 363, 414, 414, 432, 432, 495, 495, 547, 547, 721, 721, 728, 728, 745, 745, 774, 774, 776, 776, 811, 811], "q = (1/2, 0, 0)": [46, 46, 51, 51, 54, 54, 61, 61, 64, 64, 74, 74, 78, 78, 86, 86, 90, 90, 100, 100, 105, 105, 119, 119, 126, 126, 142, 142, 148, 148, 178, 178, 197, 197, 203, 203, 226, 226, 241, 241, 273, 273, 290, 290, 308, 308, 317, 317, 371, 371, 406, 406, 412, 412, 420, 420, 506, 506, 510, 510, 718, 718, 719, 719, 757, 757, 763, 763, 795, 795, 799, 799], "q = (1/2, 0, 1/2)": [46, 46, 53, 53, 60, 60, 61, 61, 66, 66, 75, 75, 76, 76, 81, 81, 93, 93, 101, 101, 101, 101, 111, 111, 132, 132, 135, 135, 168, 168, 170, 170, 196, 196, 196, 196, 229, 229, 238, 238, 277, 277, 290, 290, 305, 305, 320, 320, 378, 378, 399, 399, 413, 413, 419, 419, 507, 507, 510, 510, 718, 718, 719, 719, 758, 758, 762, 762, 795, 795, 798, 798], "q = (1/2, 1/2, 1/2)": [48, 48, 48, 48, 57, 57, 57, 57, 68, 68, 68, 68, 86, 86, 86, 86, 94, 94, 94, 94, 110, 110, 110, 110, 131, 131, 131, 131, 165, 165, 165, 165, 203, 203, 203, 203, 229, 229, 229, 229, 286, 286, 286, 286, 310, 310, 310, 310, 388, 388, 388, 388, 416, 416, 416, 416, 509, 509, 509, 509, 718, 718, 718, 718, 760, 760, 760, 760, 795, 795, 795, 795], "q = (1/2, 1/2, 0)": [48, 48, 48, 48, 57, 57, 60, 60, 68, 68, 70, 70, 80, 80, 85, 85, 90, 90, 96, 96, 103, 103, 106, 106, 135, 135, 142, 142, 160, 160, 167, 167, 196, 196, 212, 212, 230, 230, 232, 232, 275, 275, 290, 290, 308, 308, 315, 315, 382, 382, 390, 390, 411, 411, 425, 425, 508, 508, 509, 509, 716, 716, 720, 720, 758, 758, 762, 762, 795, 795, 796, 796]}, "dispersion_cm-1": {"(ζ, 0, 0)": {"ζ = 0": [0, 0, 0, 37, 53, 55, 58, 58, 65, 67, 70, 73, 74, 82, 84, 87, 88, 89, 92, 101, 103, 106, 106, 112, 114, 125, 129, 137, 142, 144, 166, 173, 209, 216, 221, 226, 229, 236, 250, 256, 261, 268, 281, 299, 310, 316, 329, 329, 334, 373, 378, 404, 408, 417, 418, 428, 489, 495, 536, 551, 716, 723, 726, 745, 751, 752, 755, 768, 776, 789, 805, 810], "ζ = 1/4*": [31, 38, 50, 52, 53, 56, 61, 62, 64, 71, 71, 75, 76, 77, 79, 86, 86, 90, 91, 97, 99, 103, 107, 108, 125, 127, 136, 138, 154, 166, 169, 170, 185, 204, 216, 221, 228, 242, 244, 249, 263, 276, 282, 289, 296, 319, 320, 330, 340, 382, 400, 404, 408, 414, 419, 424, 494, 496, 526, 535, 718, 721, 722, 727, 753, 758, 760, 768, 783, 793, 802, 805], "ζ = 1/2": [46, 46, 51, 51, 54, 54, 61, 61, 64, 64, 74, 74, 78, 78, 86, 86, 90, 90, 100, 100, 105, 105, 119, 119, 126, 126, 142, 142, 148, 148, 178, 178, 197, 197, 203, 203, 226, 226, 241, 241, 273, 273, 290, 290, 308, 308, 317, 317, 371, 371, 406, 406, 412, 412, 420, 420, 506, 506, 510, 510, 718, 718, 719, 719, 757, 757, 763, 763, 795, 795, 799, 799]}, "(0, ζ, 0)": {"ζ = 0": [0, 0, 0, 37, 53, 55, 58, 59, 65, 65, 71, 73, 74, 82, 87, 87, 88, 89, 92, 101, 103, 106, 106, 112, 112, 125, 128, 140, 144, 145, 166, 173, 209, 216, 221, 224, 230, 236, 250, 253, 256, 262, 279, 299, 310, 316, 328, 334, 346, 373, 378, 381, 408, 409, 417, 434, 489, 494, 536, 558, 716, 723, 726, 742, 745, 752, 755, 776, 777, 778, 805, 815], "ζ = 1/4*": [20, 24, 37, 43, 56, 56, 58, 58, 61, 63, 71, 73, 78, 79, 79, 83, 85, 94, 95, 100, 104, 105, 106, 111, 117, 123, 130, 135, 139, 148, 164, 173, 209, 217, 221, 225, 228, 234, 248, 255, 256, 260, 281, 303, 305, 319, 329, 331, 342, 361, 377, 386, 405, 415, 420, 433, 492, 494, 539, 555, 717, 724, 725, 737, 745, 747, 766, 774, 777, 778, 807, 813], "ζ = 1/2": [36, 36, 48, 48, 54, 54, 57, 57, 61, 61, 74, 74, 77, 77, 84, 84, 89, 89, 96, 96, 103, 103, 110, 110, 119, 119, 131, 131, 141, 141, 169, 169, 214, 214, 225, 225, 226, 226, 253, 253, 256, 256, 290, 290, 314, 314, 336, 336, 339, 339, 383, 383, 409, 409, 430, 430, 494, 494, 547, 547, 720, 720, 730, 730, 745, 745, 773, 773, 777, 777, 810, 810]}, "(0, 0, ζ)": {"ζ = 0": [0, 0, 0, 37, 53, 55, 58, 58, 65, 65, 70, 73, 74, 84, 87, 88, 89, 90, 92, 101, 103, 106, 106, 112, 112, 126, 128, 137, 140, 144, 166, 176, 209, 220, 221, 224, 229, 236, 250, 253, 256, 261, 279, 301, 310, 316, 329, 334, 337, 373, 380, 381, 409, 417, 418, 429, 489, 494, 551, 554, 723, 726, 733, 742, 745, 751, 752, 769, 776, 778, 810, 814], "ζ = 1/4*": [14, 14, 30, 35, 42, 56, 58, 65, 65, 68, 68, 72, 73, 80, 86, 87, 88, 89, 93, 94, 101, 104, 108, 114, 115, 122, 131, 137, 139, 160, 164, 175, 211, 218, 222, 224, 229, 233, 252, 253, 255, 260, 279, 291, 318, 321, 329, 331, 339, 364, 380, 383, 410, 417, 421, 427, 490, 493, 552, 554, 724, 725, 734, 741, 745, 747, 758, 767, 776, 778, 810, 813], "ζ = 1/2": [26, 26, 27, 27, 54, 54, 60, 60, 68, 68, 73, 73, 75, 75, 80, 80, 88, 88, 96, 96, 100, 100, 106, 106, 118, 118, 136, 136, 156, 156, 170, 170, 214, 214, 226, 226, 229, 229, 251, 251, 257, 257, 282, 282, 323, 323, 329, 329, 350, 350, 381, 381, 415, 415, 424, 424, 492, 492, 553, 553, 725, 725, 737, 737, 745, 745, 764, 764, 777, 777, 812, 812]}}, "density_of_states": {"bin_width_cm-1": 50, "percent_of_modes": [5, 23, 12, 6, 9, 7, 6, 5, 6, 2, 3, 0, 0, 0, 7, 8, 2]}, "mean_frequency_cm-1": 298, "mean_frequency_by_element_cm-1": {"Ag": 98, "Ge": 283, "O": 437}, "debye_temperature_of_the_mean_frequency_K": 572, "widest_gap_cm-1": 158, "branch_groups": [{"branches": 56, "range_cm-1": [0, 434], "kinetic_energy_percent": {"Ag": 43, "O": 40, "Ge": 17}}, {"branches": 4, "range_cm-1": [489, 558], "kinetic_energy_percent": {"O": 78, "Ge": 22}}, {"branches": 12, "range_cm-1": [716, 815], "kinetic_energy_percent": {"O": 87, "Ge": 13}}], "zero_point_energy_meV_per_atom": 55.5, "vibrational_free_energy_meV_per_atom": {"50 K": 55, "100 K": 51, "200 K": 34, "298 K": 9, "600 K": -105, "1000 K": -312}, "vibrational_entropy_J_per_K_mol_atoms": {"50 K": 4.2, "100 K": 10.6, "200 K": 20.6, "298 K": 28.1, "600 K": 43.5, "1000 K": 55.7}, "isochoric_heat_capacity_J_per_K_mol_atoms": {"50 K": 6.7, "100 K": 11.8, "200 K": 17.3, "298 K": 20.1, "600 K": 23.4, "1000 K": 24.3}, "isochoric_specific_heat_at_298_K_J_per_g_K": 0.359, "mean_on_site_force_constant_N_per_m": {"Ag": 88, "Ge": 541, "O": 231}, "rms_displacement_along_one_axis_at_298_K_Å": {"Ag": 0.125, "Ge": 0.096, "O": 0.119}, "rms_displacement_along_one_axis_at_0_K_Å": {"Ag": 0.046, "Ge": 0.039, "O": 0.062}, "rms_displacement_by_axis_at_298_K_Å": {"Ag": {"a": 0.12, "b": 0.127, "c": 0.129}, "Ge": {"a": 0.096, "b": 0.098, "c": 0.095}, "O": {"a": 0.122, "b": 0.119, "c": 0.115}}}, "ground_state": {"method": "r²SCAN", "program": "dft", "energy_above_hull_meV_per_atom": 15, "magnetic_order": "none"}, "notes_on_the_results": {"notes": ["The zone's boundary is listed only where a wave doubles the cell. The softest mode there has 69% of its kinetic energy on Ag, 17% on Ge and 13% on O."]}, "run_times": {"this_property": ["r²SCAN single point, 165 runs: from 34 s (24 atoms, 192 k-points) to 3.0 min (48 atoms, 96 k-points) on 16 vCPUs (AMD EPYC), summing to 4.9 h.", "r²SCAN DFPT permittivity and Born charges with their ground state (24 atoms, 120 k-points, 440-point k-mesh for the density and further k-points of its own for the field's response): 12 min on 16 vCPUs (Intel Xeon).", "phonopy, phonon spectrum and thermal properties from given force constants (24 atoms): 6 s on 4 vCPUs (Intel Xeon).", "phonopy, phonon density of states from given force constants (24 atoms): 2 s on 4 vCPUs (Intel Xeon).", "phonopy, phonon dispersion from given force constants (24 atoms): 2 s on 4 vCPUs (Intel Xeon).", "Together these used 82 vCPU-hours."]}}